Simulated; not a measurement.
{"subject": "Diffusion of one Na adatom on Al(111)", "series": ["Adatoms on Al(111), in which the adatom changes", "Na adatoms on metals' close-packed faces, in which the substrate's metal changes"], "substrate": "The cell has Al₆₄ and one adatom, in 11.28 × 11.28 Å at 60°, and is 22.4 Å high. It was cut from the fcc crystal (a = 3.990 Å in r²SCAN+rVV10), with close-packed rows along x, and its lowest 32 atoms are held. The clean slab was relaxed in each semilocal method, also from one random shake, which found nothing lower by over 0.02 eV. No other reconstruction was tried, whatever the real face does.", "method": {"r²SCAN+rVV10": "Plane-wave PAW in the DFT code, with a cutoff of 450 eV (the middle of a smooth one), 3 × 3 k-points centred on Γ, Gaussian smearing of 0.15 eV extrapolated to zero, and a dipole correction. Sites and saddles were run without spin, unless a test of each found a lower magnetic state. Each site and saddle is converged to 0.03 eV/Å on DFT's own forces, and each saddle's DFT curvature along its path is negative or nearly zero, unless a doubt says otherwise. Forces had an SCF tolerance of 1e-6 eV an atom, which is looser than the default. Each energy had the default, and the program's search for lower electronic states.", "PBEsol": "Converged in the same way at its own lattice constant (+0.6%), with a cutoff of 420 eV. Its points began at r²SCAN+rVV10's, and it had no search of its own for other sites or paths.", "RPBE": "Converged in the same way at its own lattice constant (+1.9%), with a cutoff of 420 eV. Its points began at r²SCAN+rVV10's, and it had no search of its own for other sites or paths.", "search": "The learned potential PET-MAD-S v1.6.0 and then PET-OMAD-S v1.0.0, corrected to this case's 9 r²SCAN+rVV10 points, proposed the structures. From 6 unlike places it found 2 sites and traced 1 path between sites, and 6 exchanges with one surface atom, of which DFT followed the lowest if it came within about 0.6 eV of the hops. Every energy here is DFT's, but which sites a saddle joins, and the stability of each point in other directions, rest on that corrected potential. An exchange that DFT didn't follow can still end far below the adatom's lowest site.", "left_out": "The energies have no zero-point or thermal part, and no spin–orbit coupling. The cell is neutral, and the surface has no defects but those named."}, "known_errors": ["Against 87 measured barriers on flat faces, mostly of metals, r²SCAN+rVV10's median error is 26% (0.08 eV), more often too high than too low, which misses our mark of 20%. Between cases that share an adatom or a substrate and differ by over 0.1 eV, it has the right order in 169 of 186 pairs, with a mean error of 47% of the mean difference. The measurements have errors too, and those of different laboratories sometimes differ severalfold. On the 67 that all three have, the median errors are 25% in r²SCAN+rVV10, 26% in PBEsol and 19% in RPBE.", "Against 26 measured adsorption energies of metal atoms, nearly all on metals, r²SCAN+rVV10's median error is 26% (0.53 eV; always guessing the measured median gives 15%), and it binds too strongly in 21. That misses our mark of 10%.", "A harder search from other starts, begun on another potential, was made for 24 random cases of this sort. It changed none of 31 barriers by over 0.03 eV, and 2 more had a value in only one of the searches. Rearranged structures are only met by chance, and it met one over 0.1 eV below the usual search's lowest in 1 of those cases. In one its lowest site was 1.6 eV (20%) higher.", "In 15 random cases on flat metals, two more layers with a finer k-mesh and more vacuum changed barriers by a mean of 0.01 eV (2% of their mean size) and at most 0.03 eV, and adsorption energies by a mean of 0.04 eV (1% or less of their mean size) and at most 0.14 eV. In 1 case the larger cell gave no barrier. In one more the two cells' lowest sites were unlike structures, 2.8 eV apart.", "In 11 random cases on flat metals, a wider cell changed barriers by a mean of 0.01 eV (3% of their mean size) and at most 0.07 eV, and adsorption energies by a mean of 0.04 eV (1% of their mean size) and at most 0.11 eV. In one more the two cells' lowest sites were unlike structures, 1.1 eV apart."], "meanings": "An adsorption energy is from the clean slab and the free atom, and is negative where the atom binds. A barrier for hopping is the highest saddle on the lowest route that was found from the adatom's lowest site to a copy of it, less that site's energy. A structure counts as rearranged, and not as a site, if an atom of the slab has left its place, or if the adatom lies over 2 Å below where it would touch the slab from above (by covalent radii).", "energies_eV": {"barrier for hopping, in the easiest direction": {"r²SCAN+rVV10": 0.011, "PBEsol": 0.01, "RPBE": 0.011}, "adsorption energy": {"r²SCAN+rVV10": -1.576, "PBEsol": -1.524, "RPBE": -1.278}}, "agreement_between_methods": ["The barrier for hopping spans 0.001 eV among these 3 methods, or 9% of their mean size.", "The adsorption energy spans 0.298 eV among these 3 methods, or 20% of their mean size.", "They agree on the sign of each energy that more than one of them gives."], "rates_per_second": {"about": "At 25, 100, 250 and 400 °C, for crossing one copy of that saddle from the site that its barrier counts from, by transition-state theory with no tunnelling or recrossing. Every method takes r²SCAN+rVV10's prefactors, which treat the adatom alone, on a held slab, as a quantum harmonic oscillator. The prefactors haven't been checked against measurements, and an error of 0.1 eV in a barrier changes a rate 49-fold at 25 °C and 5.6-fold at 400 °C.", "hopping, in the easiest direction": {"prefactor": "1.1e12, 1.1e12, 1.1e12, 1.1e12 (from vibrations of 1.2, 1.6 and 4.8 THz at the site, and 1.9 and 4.8 THz across the saddle)", "note": "The barrier is under 3 kT from 25 °C in r²SCAN+rVV10, PBEsol and RPBE. The motion is then no longer by separate hops, and the rate is only a scale.", "r²SCAN+rVV10": "6.9e11, 7.6e11, 8.3e11, 8.8e11", "PBEsol": "7.2e11, 7.8e11, 8.5e11, 9.0e11", "RPBE": "6.9e11, 7.6e11, 8.3e11, 8.8e11", "fastest_over_slowest": "1, 1, 1, 1"}}, "routes_in_r²SCAN+rVV10": {"barrier for hopping, in the easiest direction": "Routes of this height span the whole plane. On the corrected potential one of them has 2 moves, of 1.6 and 1.6 Å, and advances by (2.8, 0.0) Å."}, "sites_and_saddles_in_r²SCAN+rVV10": {"lowest site": {"place": "an hcp hollow (above an atom of the second layer)", "nearest_neighbours_A": "1 Al at 3.09, 1 Al at 3.11, 1 Al at 3.18", "height_over_the_clean_slab's_outermost_atom_A": 2.65, "most_displaced_atom_of_the_slab": "Al, by 0.04 Å", "adatom's_Hirshfeld_moment_muB": 0.0, "change_in_the_work_function_eV": -1.16, "atoms_around_the_adatom_A": "Na 0.00 0.00 0.00; Al 1.30 0.88 -2.66; Al -0.14 -1.60 -2.66; Al -1.55 0.87 -2.64; Al 2.68 -1.58 -2.61; Al -0.13 3.31 -2.62; Al -2.96 -1.58 -2.62"}, "saddle of the hop": {"energy_over_the_lowest_site_eV": 0.011, "place": "a bridge", "nearest_neighbours_A": "1 Al at 3.05, 1 Al at 3.06, 1 Al at 3.48", "height_over_the_clean_slab's_outermost_atom_A": 2.67, "most_displaced_atom_of_the_slab": "Al, by 0.06 Å", "adatom's_Hirshfeld_moment_muB": 0.0, "change_in_the_work_function_eV": -1.17, "adatom's_rough_share_of_the_motion_along_the_path": 1.0, "atoms_around_the_adatom_A": "Na 0.00 0.00 0.00; Al 0.58 1.30 -2.69; Al -0.86 -1.20 -2.69; Al 1.97 -1.17 -2.61; Al -2.24 1.26 -2.61; Al 3.39 1.27 -2.64; Al 0.57 -3.62 -2.64"}, "other site 1": {"energy_over_the_lowest_site_eV": 0.005, "place": "an fcc hollow (above no atom of the second layer)", "nearest_neighbours_A": "1 Al at 3.08, 1 Al at 3.12, 1 Al at 3.20", "height_over_the_clean_slab's_outermost_atom_A": 2.66, "most_displaced_atom_of_the_slab": "Al, by 0.04 Å", "adatom's_Hirshfeld_moment_muB": 0.0, "change_in_the_work_function_eV": -1.16, "atoms_around_the_adatom_A": "Na 0.00 0.00 0.00; Al -0.11 1.53 -2.68; Al 1.32 -0.95 -2.66; Al -1.53 -0.95 -2.64; Al 2.71 1.50 -2.62; Al -2.92 1.50 -2.63"}}, "clean_surface": {"work_function_eV": {"r²SCAN+rVV10": 4.14, "PBEsol": 4.09, "RPBE": 3.94}}, "free_atom": {"moment_muB": {"r²SCAN+rVV10": 1.0, "PBEsol": 1.0, "RPBE": 1.0}}, "run_times": ["r²SCAN+rVV10 relaxation of a bulk metal in the DFT code (1 atoms): 7 s on 8 vCPUs (AMD EPYC).", "r²SCAN+rVV10 relaxation of a clean slab (64 atoms): 74 s on 16 vCPUs (AMD EPYC).", "search for sites and paths on the learned potential PET-MAD-S v1.6.0 (65 atoms): 182 s on 8 vCPUs (AMD EPYC).", "r²SCAN+rVV10 single points that steer the search in the DFT code, 2 runs (65 atoms): 8 to 14 s each on one H100.", "search for sites and paths on the learned potential PET-OMAD-S v1.0.0, corrected to the DFT points so far, 2 runs (65 atoms): 99 to 179 s each on 8 vCPUs (AMD EPYC, Intel Xeon).", "r²SCAN+rVV10 points that settle a minimum, and its search for lower states, in the DFT code, 2 runs (65 atoms): 20 to 25 s each on one H100.", "r²SCAN+rVV10 points that settle a saddle, and its search for lower states, in the DFT code (65 atoms): 35 s on one H100.", "r²SCAN+rVV10 single point of a clean slab, with the search for lower states, in the DFT code (64 atoms): 85 s on 16 vCPUs (AMD EPYC).", "r²SCAN+rVV10 states of a free atom in the DFT code (1 atoms): 26 s on 8 vCPUs (AMD EPYC).", "r²SCAN+rVV10 single points for the adatom's vibrations in the DFT code, 2 runs (65 atoms): 14 to 17 s each on one H100.", "PBEsol relaxation of a bulk metal in the DFT code (1 atoms): 5 s on 8 vCPUs (AMD EPYC).", "PBEsol relaxation of a clean slab, 2 runs (64 atoms): 7 to 40 s each on 16 vCPUs (AMD EPYC).", "PBEsol single point of a clean slab, with the search for lower states, in the DFT code (64 atoms): 60 s on 16 vCPUs (AMD EPYC).", "PBEsol states of a free atom in the DFT code (1 atoms): 9 s on 8 vCPUs (AMD EPYC).", "PBEsol points that settle a minimum, and its search for lower states, in the DFT code, 2 runs (65 atoms): 18 to 22 s each on one H100.", "PBEsol points that settle a saddle, and its search for lower states, in the DFT code (65 atoms): 18 s on one H100.", "RPBE relaxation of a bulk metal in the DFT code (1 atoms): 6 s on 8 vCPUs (AMD EPYC).", "RPBE relaxation of a clean slab, 2 runs (64 atoms): 7 to 44 s each on 16 vCPUs (AMD EPYC).", "RPBE single point of a clean slab, with the search for lower states, in the DFT code (64 atoms): 57 s on 16 vCPUs (AMD EPYC).", "RPBE states of a free atom in the DFT code (1 atoms): 10 s on 8 vCPUs (AMD EPYC).", "RPBE points that settle a minimum, and its search for lower states, in the DFT code, 2 runs (65 atoms): 19 to 25 s each on one H100.", "RPBE points that settle a saddle, and its search for lower states, in the DFT code (65 atoms): 20 s on one H100."]}